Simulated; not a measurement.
{"subject": "Diffusion of one Rh adatom at an A step (with a square microfacet), with Ti in every second site of its edge, of Rh(111)", "series": ["Rh adatoms at an A step (with a square microfacet) of Rh(111), with a solute in its edge, in which the solute changes"], "substrate": "The cell has Rh₇₈Ti₂ and one adatom, in 10.69 × 11.02 Å at 90°, and is 24.1 Å high. It was cut from the fcc crystal (a = 3.780 Å in PBEsol), with close-packed rows along x, and its lowest 40 atoms are held. The slab is the vicinal (3 2 2) face, whose straight steps have no kinks and lie only four or five rows apart. The added element's arrangement is a chosen model, and wasn't compared with others, such as mixed, clustered or misfitted ones. The clean slab was relaxed in each semilocal method, also from one random shake, which found nothing lower by over 0.02 eV. No other reconstruction was tried, whatever the real face does.", "method": {"PBEsol": "Plane-wave PAW in the DFT code, with a cutoff of 420 eV (the middle of a smooth one), 3 × 3 k-points centred on Γ, Gaussian smearing of 0.15 eV extrapolated to zero, and a dipole correction. Sites and saddles were run without spin, unless a test of each found a lower magnetic state. Each site and saddle is converged to 0.03 eV/Å on DFT's own forces, and each saddle's DFT curvature along its path is negative or nearly zero, unless a doubt says otherwise. Forces had an SCF tolerance of 1e-6 eV an atom, which is looser than the default. Each energy had the default, and the program's search for lower electronic states. In a magnetic slab that search keeps the order of the slab's moments.", "r²SCAN+rVV10": "Converged in the same way at its own lattice constant (+0.2%), with a cutoff of 450 eV. Its points began at PBEsol's, and it had no search of its own for other sites or paths.", "RPBE": "Converged in the same way at its own lattice constant (+1.9%), with a cutoff of 420 eV. PBEsol's points didn't give its barriers, so it had a search of its own, from those paths.", "search": "The learned potential PET-MAD-S v1.6.0, corrected to this case's 39 PBEsol points, proposed the structures. From 22 unlike places it found 7 sites and traced 5 paths between sites, and 5 exchanges with one surface atom, of which DFT followed the lowest if it came within about 0.6 eV of the hops. Every energy here is DFT's, but which sites a saddle joins, and the stability of each point in other directions, rest on that corrected potential.", "left_out": "The energies have no zero-point or thermal part, and no spin–orbit coupling. The cell is neutral, and the surface has no defects but those named."}, "known_errors": ["Against 5 measured barriers along steps, r²SCAN+rVV10's median error is 35% (0.27 eV), and against 10 measured Ehrlich–Schwoebel barriers it is 0.15 eV (120% of their mean size), with 0.68 eV the worst. PBEsol's are 39% and 136%, and RPBE's 30% and 98%. Always guessing the median measured value would err by 18% and 0.05 eV (44%), so both miss our marks. It was noticed afterwards that one measured descent probably counts from a trap at the step's brink. Counted so, r²SCAN+rVV10's median error falls to 0.10 eV (85%), which still misses. Real steps have kinks, at which descent can be easier. On flat faces, mostly of metals, r²SCAN+rVV10's barriers have a median error of 26% against 87 measurements, which misses our mark of 20%.", "Against 26 measured adsorption energies of metal atoms, nearly all on metals, r²SCAN+rVV10's median error is 26% (0.53 eV; always guessing the measured median gives 15%), and it binds too strongly in 21. That misses our mark of 10%.", "A harder search from other starts, begun on another potential, was made for 7 random cases of this sort (1 slower one had not ended, and may do worse). It changed none of 27 barriers by over 0.03 eV, and 1 more had a value in only one of the searches. Rearranged structures are only met by chance, and it met one over 0.1 eV below the usual search's lowest in none of those cases.", "In 4 random cases at steps, one more layer with a finer k-mesh and more vacuum changed barriers by a mean of 0.02 eV (4% of their mean size) and at most 0.05 eV, and adsorption energies by a mean of 0.01 eV (1% or less of their mean size) and at most 0.01 eV. It changed one case's Ehrlich–Schwoebel barriers by more, from +0.09 to -0.06 eV by a hop, and from -0.07 to -0.16 by exchange. Wider terraces weren't tried. "], "meanings": "An adsorption energy is from the clean slab and the free atom, and is negative where the atom binds. The terrace's hop runs along the step, between the first and second rows behind the edge's own. A barrier for descending counts from the lowest site at the brink, or from the terrace's if the brink has none. An Ehrlich–Schwoebel barrier is the descent's saddle less that of the terrace's hop. In an exchange the adatom takes the place of an atom of the edge, and pushes it out to the step's foot. Exchange on the terrace and along the foot isn't covered, though on some (100) faces it is the terrace's easier move.", "doubts": ["Some of these results are doubtful; see the notes after them."], "energies_eV": {"barrier for hopping along the step's foot": {"PBEsol": 0.852, "r²SCAN+rVV10": 0.853, "RPBE": 0.803}, "barrier for descending by a hop": {"PBEsol": 0.866, "r²SCAN+rVV10": 0.819, "RPBE": 0.634}, "Ehrlich–Schwoebel barrier, by a hop": {"PBEsol": 0.05, "r²SCAN+rVV10": 0.06, "RPBE": -0.121}, "barrier for descending by exchange": {"PBEsol": 0.029, "r²SCAN+rVV10": 0.021, "RPBE": 0.13}, "Ehrlich–Schwoebel barrier, by exchange": {"PBEsol": -0.787, "r²SCAN+rVV10": -0.737, "RPBE": -0.625}, "energy at the step's foot, from the terrace": {"PBEsol": -1.401, "RPBE": -1.188}, "adsorption energy at the step's foot": {"PBEsol": -6.483, "r²SCAN+rVV10": -5.664, "RPBE": -4.957}}, "agreement_between_methods": ["The barrier for hopping along the step's foot spans 0.050 eV among these 3 methods, or 6% of their mean size.", "They disagree on the sign of the Ehrlich–Schwoebel barrier, by a hop.", "The adsorption energy at the step's foot spans 1.526 eV among these 3 methods, or 27% of their mean size.", "Of descent by a hop and descent by exchange, descent by exchange is lower in PBEsol, r²SCAN+rVV10 and RPBE."], "rates_per_second": {"about": "At 25, 100, 250 and 400 °C, for crossing one copy of that saddle from the site that its barrier counts from, by transition-state theory with no tunnelling or recrossing. Every method takes PBEsol's prefactors, which treat the adatom alone, on a held slab, as a quantum harmonic oscillator. The prefactors haven't been checked against measurements, and an error of 0.1 eV in a barrier changes a rate 49-fold at 25 °C and 5.6-fold at 400 °C.", "hopping on the terrace": {"prefactor": "2.2e12, 2.2e12, 2.2e12, 2.2e12 (from vibrations of 2.8, 2.9 and 5.7 THz at the site, and 3.6 and 5.9 THz across the saddle)", "PBEsol": "2.1e8, 1.4e9, 1.1e10, 3.7e10", "r²SCAN+rVV10": "5.6e8, 3.0e9, 2.0e10, 5.7e10", "RPBE": "5.4e8, 2.9e9, 1.9e10, 5.6e10", "fastest_over_slowest": "2.6, 2.2, 1.7, 1.5"}, "hopping along the step's foot": {"prefactor": "3.8e12, 3.8e12, 3.8e12, 3.8e12 (from vibrations of 3.0, 3.9 and 5.5 THz at the site, and 3.0 and 5.7 THz across the saddle)", "PBEsol": "1.5e-2, 1.2e1, 2.4e4, 1.6e6", "r²SCAN+rVV10": "1.5e-2, 1.2e1, 2.3e4, 1.6e6", "RPBE": "1.0e-1, 5.4e1, 7.0e4, 3.7e6", "fastest_over_slowest": "7, 4.7, 3, 2.4"}, "descending by a hop": {"prefactor": "2.2e12, 2.2e12, 2.2e12, 2.2e12 (from vibrations of 2.1, 3.9 and 5.2 THz at the site, and 3.2 and 6.0 THz across the saddle)", "PBEsol": "5.1e-3, 4.5e0, 1.0e4, 7.3e5", "r²SCAN+rVV10": "3.2e-2, 1.9e1, 2.9e4, 1.6e6", "RPBE": "4.3e1, 6.1e3, 1.7e6, 4.0e7", "fastest_over_slowest": "8.3e3, 1.4e3, 1.7e2, 55"}, "descending by exchange": {"prefactor": "2.2e12, 2.2e12, 2.2e12, 2.2e12 (assumed to be that for hopping on the terrace, so these rates may be tenfold off or more)", "note": "The barrier is under 3 kT from 25 °C in PBEsol and r²SCAN+rVV10, and from 250 °C in RPBE. The motion is then no longer by separate hops, and the rate is only a scale.", "PBEsol": "7.3e11, 9.1e11, 1.2e12, 1.4e12", "r²SCAN+rVV10": "9.9e11, 1.2e12, 1.4e12, 1.6e12", "RPBE": "1.4e10, 3.9e10, 1.3e11, 2.4e11", "fastest_over_slowest": "70, 30, 11, 6.5"}}, "sites_and_saddles_in_PBEsol": {"terrace site": {"nearest_neighbours_A": "1 Rh at 2.43, 2 Rh at 2.45", "distance_beyond_the_edge's_row_A": -3.04, "height_over_the_edge's_row_A": 1.84, "most_displaced_atom_of_the_slab": "Rh, by 0.12 Å", "adatom's_Bader_charge_e": -0.04, "adatom's_Hirshfeld_moment_muB": 0.0, "change_in_the_work_function_eV": -0.28, "atoms_around_the_adatom_A": "Rh 0.00 0.00 0.00; Rh 0.00 1.28 -2.07; Rh -1.42 -1.18 -1.61; Rh 1.43 -1.18 -1.61; Rh -2.68 1.14 -2.07; Rh 2.68 1.14 -2.07; Rh 0.00 -3.37 -1.19; Rh 0.00 -0.78 -3.89"}, "saddle on the terrace": {"nearest_neighbours_A": "2 Rh at 2.38", "distance_beyond_the_edge's_row_A": -3.44, "height_over_the_edge's_row_A": 1.92, "most_displaced_atom_of_the_slab": "Rh, by 0.14 Å", "adatom's_Bader_charge_e": -0.03, "adatom's_Hirshfeld_moment_muB": 0.0, "change_in_the_work_function_eV": -0.28, "adatom's_rough_share_of_the_motion_along_the_path": 0.95, "atoms_around_the_adatom_A": "Rh 0.00 0.00 0.00; Rh 0.70 -1.62 -1.61; Rh -0.75 0.84 -2.10; Rh 1.93 0.77 -2.00; Rh -1.99 -1.47 -1.58; Rh 0.64 3.04 -2.54; Rh 3.34 -1.53 -1.63; Rh -3.40 0.79 -2.08; Ti -0.72 -3.80 -1.29; Rh -0.71 -1.20 -3.89"}, "site at the brink": {"energy_over_the_terrace_site_eV": -0.578, "nearest_neighbours_A": "1 Ti at 2.19", "distance_beyond_the_edge's_row_A": -0.74, "height_over_the_edge's_row_A": 1.5, "most_displaced_atom_of_the_slab": "Ti, by 0.68 Å", "adatom's_Bader_charge_e": -0.35, "adatom's_Hirshfeld_moment_muB": 0.0, "change_in_the_work_function_eV": -0.1, "atoms_around_the_adatom_A": "Rh 0.00 0.00 0.00; Ti 0.50 -1.66 -1.33; Rh -1.16 1.32 -1.79; Rh 1.53 1.26 -1.74; Rh -2.32 -0.94 -1.29; Rh 2.87 -0.95 -1.27; Rh -1.11 -0.75 -3.54; Rh 1.53 -0.74 -3.53; Rh 0.22 3.50 -2.21"}, "saddle of the descent by a hop": {"energy_over_the_terrace_site_eV": 0.288, "nearest_neighbours_A": "1 Ti at 2.11", "distance_beyond_the_edge's_row_A": 0.9, "height_over_the_edge's_row_A": 1.57, "most_displaced_atom_of_the_slab": "Ti, by 0.16 Å", "adatom's_Bader_charge_e": -0.31, "adatom's_Hirshfeld_moment_muB": 0.0, "change_in_the_work_function_eV": -0.06, "adatom's_rough_share_of_the_motion_along_the_path": 0.95, "atoms_around_the_adatom_A": "Rh 0.00 0.00 0.00; Ti -1.17 0.53 -1.68; Rh 1.68 0.59 -1.70; Rh 0.25 2.79 -2.14; Rh -1.07 -1.44 -3.41; Rh 1.61 -1.43 -3.40; Rh 0.25 0.83 -3.94; Rh -3.78 0.56 -1.71"}, "saddle of the descent by exchange": {"energy_over_the_terrace_site_eV": -0.549, "nearest_neighbours_A": "1 Ti at 2.19", "distance_beyond_the_edge's_row_A": -0.44, "height_over_the_edge's_row_A": 1.1, "most_displaced_atom_of_the_slab": "Ti, by 1.41 Å, with its neighbours 1 Rh at 2.19, 1 Rh at 2.26, 1 Rh at 2.42 Å", "adatom's_Bader_charge_e": -0.36, "adatom's_Hirshfeld_moment_muB": 0.0, "change_in_the_work_function_eV": -0.1, "adatom's_rough_share_of_the_motion_along_the_path": 0.43, "atoms_around_the_adatom_A": "Rh 0.00 0.00 0.00; Ti 0.72 -1.89 -0.82; Rh -1.29 1.67 -1.45; Rh 1.40 1.64 -1.43; Rh -2.46 -0.60 -0.98; Rh 2.74 -0.56 -0.94; Rh -1.27 -0.38 -3.22; Rh 1.39 -0.37 -3.19; Rh 0.00 -2.69 -2.81; Rh 0.07 1.90 -3.69"}, "site at the step's foot": {"energy_over_the_terrace_site_eV": -1.401, "nearest_neighbours_A": "1 Ti at 2.45, 1 Rh at 2.54, 2 Rh at 2.55, 1 Rh at 2.76", "distance_beyond_the_edge's_row_A": 2.16, "height_over_the_edge's_row_A": 0.01, "most_displaced_atom_of_the_slab": "Ti, by 0.09 Å", "adatom's_Bader_charge_e": -0.25, "adatom's_Hirshfeld_moment_muB": 0.0, "change_in_the_work_function_eV": -0.02, "atoms_around_the_adatom_A": "Rh 0.00 0.00 0.00; Ti -1.31 2.02 -0.47; Rh -1.32 0.11 -2.17; Rh 1.40 0.11 -2.13; Rh 1.39 2.10 -0.42; Rh 0.04 -2.14 -1.74; Rh 0.02 2.39 -2.64; Rh -2.64 -2.15 -1.77; Rh 2.72 -2.15 -1.78"}, "saddle along the step's foot": {"energy_over_the_terrace_site_eV": -0.549, "nearest_neighbours_A": "1 Rh at 2.39, 1 Rh at 2.56, 2 Rh at 2.66", "distance_beyond_the_edge's_row_A": 2.72, "height_over_the_edge's_row_A": -0.13, "most_displaced_atom_of_the_slab": "Rh, by 0.19 Å", "adatom's_Bader_charge_e": -0.07, "adatom's_Hirshfeld_moment_muB": 0.0, "change_in_the_work_function_eV": -0.04, "adatom's_rough_share_of_the_motion_along_the_path": 0.94, "atoms_around_the_adatom_A": "Rh 0.00 0.00 0.00; Rh 0.00 0.72 -2.28; Rh 0.00 2.53 -0.42; Rh 1.33 -1.56 -1.70; Rh -1.33 -1.56 -1.70; Rh 2.68 0.71 -2.05; Rh -2.68 0.71 -2.05; Ti 2.65 2.63 -0.49; Ti -2.65 2.63 -0.49; Rh 0.00 -3.82 -1.28"}}, "clean_surface": {"work_function_eV": {"PBEsol": 4.74, "r²SCAN+rVV10": 4.71, "RPBE": 4.45}, "largest_Hirshfeld_moment_of_an_atom_muB": {"PBEsol": 0.0, "r²SCAN+rVV10": 0.75, "RPBE": 0.0}}, "free_atom": {"moment_muB": {"PBEsol": 3.0, "r²SCAN+rVV10": 3.0, "RPBE": 3.0}}, "notes_on_the_results": {"doubts": ["For the saddle along the step's foot, the program warned in r²SCAN+rVV10 that it couldn't confirm the electronic state as the lowest.", "The clean slab is magnetic in r²SCAN+rVV10 (up to 0.75 μB on an atom), but not in PBEsol and RPBE. That magnetism may be an error of the functional, which its values then carry."]}, "run_times": ["r²SCAN+rVV10 relaxation of a bulk metal in the DFT code (1 atoms): 9 s on 8 vCPUs (AMD EPYC).", "r²SCAN+rVV10 relaxation of a clean slab (80 atoms): 8,258 s on 16 vCPUs (Intel Xeon).", "PBEsol relaxation of a bulk metal in the DFT code (1 atoms): 8 s on 8 vCPUs (AMD EPYC).", "PBEsol relaxation of a clean slab, 2 runs (80 atoms): 487 to 510 s each on 16 vCPUs (AMD EPYC, Intel Xeon).", "search for sites and paths on the learned potential PET-MAD-S v1.6.0 (81 atoms): 400 s on 8 vCPUs (AMD EPYC).", "PBEsol single points that steer the search in the DFT code, 7 runs (81 atoms): 159 to 366 s each on 16 vCPUs (AMD EPYC, Intel Xeon).", "search for sites and paths on the learned potential PET-MAD-S v1.6.0, corrected to the DFT points so far, 5 runs (81 atoms): 243 to 606 s each on 8 vCPUs (AMD EPYC, Intel Xeon).", "PBEsol points that settle a minimum, and its search for lower states, in the DFT code, 3 runs (81 atoms): 332 to 827 s each on 16 vCPUs (AMD EPYC, Intel Xeon).", "PBEsol points that settle a saddle, and its search for lower states, in the DFT code, 6 runs (81 atoms): 358 to 591 s each on 16 vCPUs (AMD EPYC, Intel Xeon).", "PBEsol single point of a clean slab, with the search for lower states, in the DFT code (80 atoms): 454 s on 16 vCPUs (Intel Xeon).", "PBEsol states of a free atom in the DFT code (1 atoms): 15 s on 8 vCPUs (AMD EPYC).", "PBEsol single points for the adatom's vibrations in the DFT code, 6 runs (81 atoms): 149 to 529 s each on 16 vCPUs (AMD EPYC, Intel Xeon).", "r²SCAN+rVV10 single point of a clean slab, with the search for lower states, in the DFT code (80 atoms): 655 s on 16 vCPUs (AMD EPYC).", "r²SCAN+rVV10 states of a free atom in the DFT code (1 atoms): 35 s on 8 vCPUs (AMD EPYC).", "r²SCAN+rVV10 points that settle a minimum, and its search for lower states, in the DFT code, 3 runs (81 atoms): 852 to 1,212 s each on 16 vCPUs (AMD EPYC, Intel Xeon).", "r²SCAN+rVV10 points that settle a saddle, and its search for lower states, in the DFT code, 6 runs (81 atoms): 784 to 2,083 s each on 16 vCPUs (AMD EPYC).", "RPBE relaxation of a bulk metal in the DFT code (1 atoms): 8 s on 8 vCPUs (AMD EPYC).", "RPBE relaxation of a clean slab, 2 runs (80 atoms): 296 to 438 s each on 16 vCPUs (AMD EPYC).", "RPBE single point of a clean slab, with the search for lower states, in the DFT code (80 atoms): 504 s on 16 vCPUs (AMD EPYC).", "RPBE states of a free atom in the DFT code (1 atoms): 13 s on 8 vCPUs (AMD EPYC).", "RPBE points that settle a minimum, and its search for lower states, in the DFT code, 3 runs (81 atoms): 392 to 897 s each on 16 vCPUs (AMD EPYC).", "RPBE points that settle a saddle, and its search for lower states, in the DFT code, 6 runs (81 atoms): 388 to 548 s each on 16 vCPUs (AMD EPYC).", "RPBE single points that steer the search in the DFT code (81 atoms): 263 s on 16 vCPUs (Intel Xeon)."]}